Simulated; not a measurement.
{"formula": "CoRhZnSn", "space_group": "F-43m", "property": "altermagnetism and spin splitting", "method": {"name": "r²SCAN", "program": "dft", "known_error": "Its classing of a given order agreed with a second analysis for all 137 antiferromagnets in our tests, so it is as sure as the calculated order and structure."}, "notes": ["The values leave out spin–orbit coupling.", "The remaining notes are on the crystal's structure and ground state.", "r²SCAN puts the magnetic metals Cr, Fe and Co too low in energy beside many of their compounds, so one that has been made can seem unstable, most of all where that element is among its competing phases.", "r²SCAN can give a metal moments that are too large, or that the real one lacks, and can choose the wrong order."], "structure": {"cell": {"a": 6.13}, "sites": [["Co", "4a", 0, 0, 0], ["Rh", "4b", 0.5, 0.5, 0.5], ["Zn", "4c", 0.25, 0.25, 0.25], ["Sn", "4d", 0.75, 0.75, 0.75]], "relaxed_in": "r²SCAN", "starting_structure": "a calculated one from the Open Quantum Materials Database"}, "values": {"is_altermagnet": false, "largest_spin_moment_within_a_sphere_μB": 1.37}, "ground_state": {"method": "r²SCAN", "program": "dft", "energy_above_hull_meV_per_atom": 93, "magnetic_order": "antiferromagnetic"}, "notes_on_the_results": {"notes": ["In the calculated order, spins are opposed in 2/3 of the Co–Co pairs at 4.33 Å and in none at 6.13 Å. The real crystal's pattern can be another.", "It isn't an altermagnet, since a translation takes one spin's atoms to the other's, which makes the two spins' bands the same at every k-point. None of the orders that were searched is one."]}}